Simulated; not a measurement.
{"formula": "BaYZn3GaO7", "space_group": "P6_3mc", "property": "vacancy", "of": {"defect": "O vacancy", "charge": 0}, "method": {"name": "r²SCAN supercell, relaxed in a fixed cell", "program": "dft", "known_error": "In 25 pure metals the vacancy's energy was 0.3 eV from the measured one on average and up to 1.1 eV off, and O's in twelve oxides 0.8 eV and up to 1.9; no alloy or metallic compound was checked, and of magnetic compounds only two oxides, whose O vacancies were 0.3 and 0.9 eV too high."}, "notes": ["Only the neutral defect was calculated, though in a crystal with a gap a charged one may cost less.", "An element's sites are numbered in the order in which the structure lists them.", "The remaining notes are on the crystal's structure and ground state.", "The gap in r²SCAN is typically 20 to 30% too narrow, by our tests."], "values": {"formation_energy_with_its_atom_put_in_its_element_eV": null, "element_as": null, "change_of_net_moment_muB": null}, "structure": {"cell": {"a": 6.336, "c": 10.304}, "sites": [["Ba", "2b", "1/3", "2/3", 0], ["Y", "2b", "1/3", "2/3", 0.3488], ["Zn", "6c", 0.1708, 0.8292, 0.6643], ["Ga", "2a", 0, 0, 0.4137], ["O", "2a", 0, 0, 0.2326], ["O", "6c", 0.1588, 0.8412, 0.4719], ["O", "6c", 0.4929, 0.5071, 0.2144]], "relaxed_in": "r²SCAN", "starting_structure": "a calculated one from the Materials Project"}, "ground_state": {"method": "r²SCAN", "program": "dft", "energy_above_hull_meV_per_atom": 0, "magnetic_order": "none"}, "notes_on_the_results": {"notes": ["Its energy isn't settled. Of the 42 atoms over 5.2 Å away, it moves 3 by more than the 0.5 Å that is allowed. The largest such move is O's 0.54 Å, so the supercell may be too small for it, or the crystal unstable. The crystal itself has a lower form, into which the defect lets it relax. With the atom put back, the supercell of 78 atoms relaxes to 5 meV per atom under the crystal, or 0.36 eV in all. There O has moved furthest, by 0.55 Å, and to within 0.1 Å the space group is P31m. In a supercell of 78 atoms that repeats every 10.3 Å, the calculation gave 4.27 eV for the vacancy on O1, against O₂ molecules. The vacancy is set against the supercell relaxed without it, which lies 0.36 eV under the undistorted crystal. A lone vacancy's energy in this crystal may be very different, so nothing here counts as a value. A learned potential (PET-OMat) finds the crystal itself ready to distort, as DFT does, so DFT started from the undistorted crystal. Other minima weren't looked for, and one may be lower."]}, "run_times": {"this_property": ["The learned potential PET-OMat, relaxations of a supercell with a vacancy (77 atoms, 3 defect positions): 1.7 min on 16 vCPUs (AMD EPYC).", "r²SCAN relaxation in a fixed cell, 4 runs (2×2×2 k-mesh): from 15 s (78 atoms, 6 steps) to 89 s (77 atoms, 8 steps) on 16 vCPUs (Intel Xeon), summing to 3.1 min.", "r²SCAN single point, 8 runs: from 19 s (77 atoms, 2×2×2 k-mesh, spin-polarised) to 41 s (77 atoms, 3×3×3 k-mesh) on 16 vCPUs (Intel Xeon), summing to 4.2 min.", "r²SCAN single point, 2 runs (26 atoms): 12 s (24 k-points) and 22 s (81 k-points) on 4 vCPUs (Intel Xeon).", "Together these used 2.4 vCPU-hours.", "Its runs, timed or not, include those on the perfect crystal, but not any shared ones behind its element's energy."]}}